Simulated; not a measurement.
{"formula": "Rb2Na3IO6", "space_group": "C2/m", "property": "effective masses", "method": {"name": "r²SCAN without spin–orbit coupling or phonons, as the bare bands' conductivity masses, averaged over each edge's carriers at 300 K", "program": "The DFT code and BoltzTraP2 26.3.1", "known_error": "We have no test on bands as narrow as its holes', whose masses depend strongly on the functional, and whose real carriers often hop as small polarons, while in our tests the electrons' masses of 12 semiconductors were 8% off HSE06's."}, "notes": ["A carrier's mass is the harmonic mean over directions.", "The distance to the next band is the least at one k-point, among the states within 0.1 eV of the edge.", "Values are capped at 50 mₑ. A heavier mass is only rough, and the interpolation's noise can make it far too light.", "Coordinates of k are in the reciprocal axes of the conventional cell.", "The remaining notes are on the crystal's structure and ground state.", "The gap in r²SCAN is typically 20 to 30% too narrow, by our tests."], "structure": {"cell": {"a": 5.898, "b": 10.396, "c": 6.608, "beta": 116.86}, "sites": [["Rb", "4g", 0, 0.3219, 0], ["Na", "2a", 0, 0, 0], ["Na", "4h", 0, 0.1654, 0.5], ["I", "2d", 0, 0.5, 0.5], ["O", "4i", 0.3087, 0, 0.664], ["O", "8j", 0.2209, 0.3701, 0.6966]], "relaxed_in": "r²SCAN", "starting_structure": "a calculated one, made by putting other elements into a structure from the Materials Project or the Crystallography Open Database and relaxing it with the learned potential PET-OMat"}, "values": {"electron_mass_mₑ": 0.51, "electron_masses_by_direction_mₑ": {"at 6° from [101]": 0.46, "along [10−1]": 0.53, "along b": 0.54}, "electron_density_of_states_mass_mₑ": 0.49, "effective_density_of_conduction_states_at_300_K_per_cm3": 8.7e+18, "conduction_bottom_at": "Γ", "distance_to_the_next_conduction_band_eV": 2.98, "hole_mass_mₑ": 9.8, "hole_masses_by_direction_mₑ": {"at 16° from a": 5.0, "at 16° from the normal to the ab plane": 12, "along b": "over 50"}, "hole_density_of_states_mass_mₑ": 13, "effective_density_of_valence_states_at_300_K_per_cm3": 1.1e+21, "valence_top_at": "zone-boundary point k = (0.5, 0.5, −0.5)", "distance_to_the_next_valence_band_eV": 0.0}, "ground_state": {"method": "r²SCAN", "program": "dft", "energy_above_hull_meV_per_atom": 22, "magnetic_order": "none"}, "notes_on_the_results": {"notes": ["Holes, whose edge lies at the zone-boundary point k = (0.5, 0.5, −0.5): 4.95 mₑ at 16° from a, 11.8 at 16° from the normal to the ab plane and 52 along b, with a harmonic mean of 9.80. Their density-of-states mass, with all bands and valleys, is 12.7 mₑ. At the edge's own wavevector, the next band lies 0.17 eV lower. Among the states within 0.1 eV of the edge, that vertical distance falls to zero."]}, "run_times": {"this_property": ["r²SCAN single point with band energies, 5 runs (12 atoms, 4×4×4 k-mesh): from 6 s (bands at 105 k-points) to 17 s (bands at 269 k-points) on 16 vCPUs (Intel Xeon), summing to 67 s.", "BoltzTraP2, band interpolation and Boltzmann transport (12 atoms, 4 bands, 434 irreducible k-points): 10 s on 4 vCPUs (AMD EPYC).", "Together these used 19 vCPU-minutes."]}}